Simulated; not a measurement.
{"formula": "Rb2CaGeBr6", "space_group": "Fm-3m", "property": "orbital make-up of the electronic states", "method": {"name": "r²SCAN+rVV10, with Löwdin's projections of the states", "program": "our DFT code", "known_error": "In our tests on 61 crystals, our DFT code and VASP agreed within 0.05 eV on a centre and 1 point on a share nine times in ten, but another choice of orbitals often changes a share by 10 to 60% of itself, and typically moves a centre by 0.1 eV, or by 0.3 for an early metal's d and 0.7 for a metal's p."}, "notes": ["Our DFT code projects the states on free atoms' orbitals, made orthogonal by Löwdin's method, and our own script averages over energy, so counts and shares are approximate.", "A shell's centre is the mean energy of the middle 80% of its filled states, over all its element's atoms, and its marks are the means around their 10% and 90% points. Its count includes its share of the bonds, so a formally empty shell has one too.", "Energies are from the valence-band top, and states are counted down to −17 eV. A shell may have gaps between its marks, so its centre is a mean and needn't be a level. Weight in a distant band can pull a mark far out, and the centre too.", "The shares of the highest filled and the lowest empty state are means over any states that are degenerate with them. Those within 0.3 eV can differ, since a flatter band nearby can outweigh that state.", "The rest of the states lies in shells that aren't named, such as most elements' outer s, or in no orbital, as between the atoms. Most metals' empty p shells aren't projected on, so their neighbours' counts and shares take in part of that weight.", "The empty d shell of Ca is projected on for the shares, and not for the counts.", "The d shell of Ca is wide enough to take in part of the neighbours' states, so its weight in the filled states can be too high.", "These states are calculated without spin–orbit coupling, which would split Br 4p and Rb 4p.", "The remaining notes are on the crystal's structure and ground state.", "The gap of a halide in r²SCAN+rVV10 is typically 25 to 35% too narrow, by our tests."], "structure": {"cell": {"a": 11.128}, "sites": [["Rb", "8c", 0.25, 0.25, 0.25], ["Ca", "4a", 0, 0, 0], ["Ge", "4b", 0.5, 0.5, 0.5], ["Br", "24e", 0.2532, 0, 0]], "relaxed_in": "r²SCAN+rVV10", "starting_structure": "a calculated one from the Alexandria database"}, "values": {"filled_shells": {"Rb 4p": {"electrons_per_atom": 6.0, "centre_eV": -10.18, "lower_mark_eV": -10.2, "upper_mark_eV": -10.2}, "Ge 4s": {"electrons_per_atom": 2.0, "centre_eV": -5.69, "lower_mark_eV": -9.1, "upper_mark_eV": -0.1}, "Ge 4p": {"electrons_per_atom": 1.6, "centre_eV": null, "lower_mark_eV": null, "upper_mark_eV": -3.1}, "Br 4p": {"electrons_per_atom": 5.6, "centre_eV": -1.83, "lower_mark_eV": -3.3, "upper_mark_eV": -0.9}}, "shares_within_0.3_eV_of_the_valence_band_top_percent": {"Br 4p": 66, "Ge 4s": 26, "Ca 3d": 5, "the rest": 4}, "shares_within_0.3_eV_of_the_conduction_band_bottom_percent": {"Ge 4p": 59, "Br 4p": 9, "Ca 3d": 8, "the rest": 23}, "shares_of_the_highest_filled_state_percent": {"Br 4p": 70, "Ge 4s": 28, "the rest": 3}, "shares_of_the_lowest_empty_state_percent": {"Ge 4p": 60, "Ca 3d": 7, "Br 4p": 6, "the rest": 27}}, "ground_state": {"method": "r²SCAN+rVV10", "program": "our DFT code", "energy_above_hull_meV_per_atom": 57, "magnetic_order": "none"}, "notes_on_the_results": {"notes": ["Part of Ge 4p lies far down, among the s bands, which pull its lower mark down to −14.1 eV, and can pull its centre too, which comes out at −4.77 eV, so neither is given as a value.", "The highest energy at which Rb 4p holds most of the states is −10.15 eV, and the next band begins 2.60 eV above that."]}, "run_times": {"this_property": ["Our DFT code, r²SCAN+rVV10 single point with density of states, 2 runs (10 atoms, 4×4×4 k-mesh, 9×9×9 k-mesh for the density of states): 13 to 19 s each on 16 vCPUs (Intel Xeon).", "Of these, the runs added for the analysis of the shells (methods run: r²SCAN+rVV10) used 5.1 vCPU-minutes.", "Of these, the runs added for the analysis of the band edges (methods run: r²SCAN+rVV10) used 3.5 vCPU-minutes.", "A calculation may also rest on runs that weren't added for it."]}}